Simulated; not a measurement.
{"formula": "Ge2VI6", "space_group": "C2/m", "property": "magnetocrystalline anisotropy and orbital moments", "method": {"name": "r²SCAN with spin–orbit coupling, in the projected form, by second variation", "program": "dft", "known_error": "On insulators with first-row d³ or high-spin d⁵ ions in our tests, it missed the measured anisotropy by up to 0.35 meV per magnetic atom. On eight of those in the DFT code, second variation missed by up to 0.13 meV, which was half of that crystal's measured value, and gave the wrong sign for one with a tiny anisotropy. r²SCAN has no unique form for spins that can tilt. On 60 random magnets with small cells, in the DFT code but with older PAW data and coarser k-meshes, the spin–orbit part in its multicollinear form, which we trust less, differed from the projected form's by a median of 21%, and had the other sign for 6. In the projected form, second variation came within 10% of self-consistent runs for 56 of the 58 of those that had both."}, "notes": ["These values belong to the calculated collinear order, which may well not be the real one, and another order would have others.", "The anisotropy is for 0 K, and includes the dipolar energy. We haven't tested the orbital moments against measurements.", "An element's sites are numbered as they come in the structure.", "The remaining notes are on the crystal's structure and ground state.", "In our tests on five chlorides and bromides, the gap in r²SCAN with a U was up to 1.5 eV too narrow.", "r²SCAN+U+rVV10 can choose the wrong magnetic order, or give one to a crystal that really has none."], "caution": "Some of these results are doubtful; see the notes after them.", "structure": {"cell": {"a": 18.279, "b": 4.175, "c": 8.442, "beta": 103.68}, "sites": [["Ge", "4i", 0.333, 0, 0.6659], ["V", "2a", 0, 0, 0], ["I", "4i", 0.1618, 0, 0.0778], ["I", "4i", 0.1638, 0, 0.5859], ["I", "4i", 0.5006, 0, 0.7649]], "relaxed_in": "r²SCAN+U+rVV10 (U = 1 eV on V)", "starting_structure": "a calculated one from the Alexandria database"}, "values": {"anisotropy_constant_MJ_per_m3": 0.03, "anisotropy_energy_meV_per_magnetic_atom": 0.059, "easy_axis": "[−0.01 0 1]", "hard_axis": "[1 0 0.54]", "direction_is_clear_of_the_known_error": false, "spin_magnetisation_T": 0.11, "orbital_moments_μB": {"spins along [−0.01 0 1]": {"V": 0.025, "I1": 0.003, "I3": 0.004}, "spins along b": {"V": 0.019, "I1": 0.003, "I3": 0.003}}}, "ground_state": {"method": "r²SCAN+U+rVV10", "program": "dft", "energy_above_hull_meV_per_atom": 5, "magnetic_order": "ferromagnetic", "kind_of_order_is_decided_in_this_method": false}, "notes_on_the_results": {"notes": ["Spin–orbit coupling is added to the collinear state by second variation. In r²SCAN the spin moments within atomic spheres are V 2.68 μB. This calculation leaves out the U, so its moments and gap differ from the ground state's. Without spin–orbit coupling, and on a rough k-mesh, the gap is about 1.9 eV.", "The easiest direction comes out as [−0.01 0 1]. Spins along b cost 0.059 meV per magnetic atom more, and along [1 0 0.54], the hardest, 0.245. The barrier between the first two is K = 0.0302 MJ/m³. In our tests on insulators semilocal functionals have missed by as much as this K, so which direction is easiest is in some doubt.", "In meV per magnetic atom, the energy along b less that along [−0.01 0 1] is made of +0.077 from spin–orbit coupling in second variation and −0.018 from the dipolar fields between the atoms (without a sample's shape). Half the change in each element's spin–orbit energy is Ge −0.002, V +0.002, I +0.076. That splits what two elements cause together equally between them, and would add up to the first part if second order were exact.", "Orbital moments are means over a site's atoms, projected on orthogonalised (Löwdin) atomic orbitals, in second variation, and positive where parallel to the atom's spin.", "The anisotropy field 2|K|/M would be 0.68 T and the hardness 1.74, but no field, magnetic hardness or energy product is given as a value where μ₀M is under 0.2 T.", "The dipolar part is summed over the spin density of the run without spin–orbit coupling. It leaves out each atom's field on itself, taking an atom to be all the points that lie nearest to it.", "In its projected form, r²SCAN sees the spin density only along the direction that is being tested, so a tilt of the spins away from that direction has no exchange field.", "The finest k-mesh has 288 points, with a smearing of 0.05 eV. The directions are compared by their free energies at that smearing. The PAW data and the cutoff, of 429 eV, are the defaults of the DFT code.", "The remaining notes are on the crystal's structure and ground state.", "The magnetic order is undecided, since the lowest states are too close to rank with confidence.", "The gap depends on the order: in r²SCAN+U+rVV10 and on the same k-points, another state, with opposed spins and no net moment, has a gap that is 0.18 eV wider."]}, "run_times": {"this_property": ["r²SCAN single point (9 atoms, 36 k-points, spin-polarised): 15 s on 4 vCPUs (Intel Xeon).", "NumPy and SciPy, dipolar sum over the spin density: 8 s on 4 vCPUs (Intel Xeon).", "r²SCAN single point with force-theorem magnetic anisotropy, continued from the converged state, 2 runs (9 atoms, 36 k-points, spin-polarised): 37 s and 1.7 min (288-point k-mesh for the non-self-consistent bands) on 4 vCPUs (Intel Xeon).", "Together these used 11 vCPU-minutes."]}}